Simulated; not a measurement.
{"formula": "Ba3In2P4", "space_group": "C2/c", "property": "point defect", "of": {"defect": "In on P's site", "site": ["P", "8f", 0.1162, 0.3253, 0.027]}, "method": {"name": "HSE06 supercell at one k-point, with the atoms held where r²SCAN+rVV10 left them after a search in PBEsol, and corrected for its size", "program": "VASP 6.6.1, with our DFT code for the band gap and the permittivities, and pydefect 0.10.1 for the correction"}, "notes": ["Charges from +4 to −2 were calculated, in a supercell of 54 atoms whose images lie 10.9 Å apart. There, at one mean-value k-point, away from Γ, VASP relaxed 26 defect structures with PBEsol, and then, with r²SCAN+rVV10, the best at each charge that the defect held. A relaxation stops, often at its first step in the second functional, once it is predicted to gain under 4 meV more in the first or 8 meV in the second, and that gain is counted. One that runs out of steps may have up to 50 meV left. The size correction (after Kumagai and Oba) uses a static permittivity of 16 to 21 by axis. Of two sites it is on the one that is lowest at a charge of −2, by 0.52 eV in PBEsol. Its other charges were started only there, and on another site its levels may differ.", "The remaining notes are on the crystal's structure and ground state.", "The gap in r²SCAN+rVV10 is typically 20 to 30% too narrow, by our tests."], "caution": "Some of these results are doubtful; see the notes after them.", "structure": {"cell": {"a": 14.012, "b": 10.871, "c": 7.07, "beta": 90.14}, "sites": [["Ba", "4e", 0, 0.0989, 0.25], ["Ba", "8f", 0.1225, 0.3705, 0.5438], ["In", "8f", 0.2037, 0.1224, 0.9158], ["P", "8f", 0.1162, 0.3253, 0.027], ["P", "8f", 0.1581, 0.0854, 0.568]], "relaxed_in": "r²SCAN+rVV10", "starting_structure": "a calculated one from the Materials Project"}, "values": {"host_band_gap_eV": 1.82, "stable_charges": [4, 1, 0, -1, -2], "further_charges_may_be_stable": true, "transition_levels": [{"charges": "+4/+1", "above_valence_band_eV": 0.18, "below_conduction_band_eV": 1.64}, {"charges": "+1/0", "above_valence_band_eV": 0.49, "below_conduction_band_eV": 1.33}, {"charges": "0/-1", "above_valence_band_eV": 0.81, "below_conduction_band_eV": 1.01}, {"charges": "-1/-2", "above_valence_band_eV": 1.61, "below_conduction_band_eV": 0.21}]}, "ground_state": {"method": "r²SCAN+rVV10", "program": "our DFT code", "energy_above_hull_meV_per_atom": 0, "magnetic_order": "none"}, "notes_on_the_results": {"notes": ["VASP then ran HSE06 on eight of the defect's structures and on the perfect cell, with the atoms held. Those are the states that were stable in r²SCAN or might become so, and the hybrid hasn't tested any other charge. The valence-band top is the perfect cell's highest level, moved by r²SCAN's step from its k-point to the true top, and the gap of 1.8 eV is HSE06's by our DFT code.", "As the Fermi level rises through the gap, the defect's charge goes from +4 to +1, then 0, then −1, then −2. (+4/+1) lies 0.18 eV above the valence-band top and 1.64 eV below the conduction-band bottom. It takes more than one electron at once (negative U), and there the charge +3 lies 0.19 eV higher and +2 lies 0.07 eV higher. (+1/0) lies 0.49 eV above the valence-band top and 1.33 eV below the conduction-band bottom. (0/−1) lies 0.81 eV above the valence-band top and 1.01 eV below the conduction-band bottom. (−1/−2) lies 1.61 eV above the valence-band top and 0.21 eV below the conduction-band bottom.", "Counting from the valence-band top, the study from r²SCAN+rVV10's energies, in the same gap, has (+4/+2) at 0.07 eV; (+2/+1) at 0.13 eV; (+1/0) at 0.46 eV; (0/−1) at 0.79 eV; (−1/−2) at 1.57 eV.", "At a charge of −2, it has 2 In at 2.79 Å and 5 Ba at 3.27 to 3.66 Å, where P had 2 In at 2.62 to 2.64 Å and 5 Ba at 3.31 to 3.69 Å, and lies 0.3 Å off the site. At a charge of −1, with one unpaired electron and 51% of the atoms' spin on one In, it has 2 In at 2.81 Å and 5 Ba at 3.35 to 3.71 Å, where P had 2 In at 2.62 to 2.64 Å and 5 Ba at 3.31 to 3.69 Å. At a charge of 0, with two unpaired electrons and 41% of the atoms' spin on one In, it has 2 In at 2.82 to 2.90 Å and 5 Ba at 3.40 to 3.88 Å, where P had 2 In at 2.62 to 2.64 Å and 5 Ba at 3.31 to 3.69 Å. At a charge of +1, with one unpaired electron and 38% of the atoms' spin on one In, it has 2 In at 2.89 to 2.92 Å and 4 Ba at 3.44 to 3.56 Å, where P had 2 In at 2.62 to 2.64 Å and 5 Ba at 3.31 to 3.69 Å (of which 1 Ba is now 4.29 Å away), and lies 0.4 Å off the site. At a charge of +4, it has 3 P at 2.67 to 3.07 Å, 2 In at 2.87 to 2.93 Å and 2 Ba at 3.37 Å, where P had 2 In at 2.62 to 2.64 Å and 5 Ba at 3.31 to 3.69 Å (of which 3 Ba are now 4.75 to 5.71 Å away), and lies 2.2 Å off the site.", "That near the valence-band top, and at so high a charge, (+4/+1) may not lie in the gap at all, given the error of the correction for the cell's size. That near the conduction-band bottom, and at so high a charge, (−1/−2) may not lie in the gap at all, given the error of the correction for the cell's size.", "No charge more positive than +4 was calculated, though it may reach one, so a level may be missing. Each charge's spin was chosen at a k-point that splits degenerate levels, and in PBEsol unless another came close there, so a higher one may be the true one. At a charge of +4 it has moved so far that it is really an interstitial beside a vacancy. Only the nearest neighbours are listed, so longer bonds may be left out.", "In r²SCAN another spin lay about as low at a charge of +2, +1 and 0. The hybrid wasn't run with that spin, so such a charge may be more stable than it seems here.", "The remaining notes are on the crystal's structure and ground state.", "Learned potentials relaxed some other structures of this formula and put them higher, and DFT didn't calculate them, so one may still be lower."], "on_the_method": {"known_error": "This sort of defect wasn't checked systematically, but donors' levels deeper than 0.1 eV were 0.3 eV from measured ones on average, and anion vacancies' 0.5 eV."}}, "run_times": {"this_property": ["Our DFT code, r²SCAN single point (18 atoms, 24 k-points): 9 s on 4 vCPUs (AMD EPYC).", "Our DFT code, r²SCAN single point (18 atoms, 90 k-points): 9 s on 16 vCPUs (AMD EPYC).", "Our DFT code, r²SCAN single point with band energies, 3 runs (18 atoms, 24 k-points): from 9 s (bands at 15 k-points) to 17 s (bands at 58 k-points) on 16 vCPUs (AMD EPYC), summing to 36 s.", "Our DFT code, HSE06 single point with band energies (18 atoms, 30 k-points, bands at 3 k-points): 4.6 min on 32 vCPUs (AMD EPYC).", "Our DFT code, r²SCAN single point with band energies (18 atoms, 36 k-points, bands at 4 k-points): 23 s on 4 vCPUs (AMD EPYC).", "Our DFT code, r²SCAN DFPT Γ-point phonons, permittivity and Born charges with their ground state (18 atoms, 30 k-points, further k-points of its own for the field's response): 2.4 min on 16 vCPUs (AMD EPYC).", "pydefect, finite-size charge corrections, 43 runs: 2 to 4 s each on 4 vCPUs, summing to 1.7 min.", "Its runs, timed or not, include those on the perfect crystal, and the semilocal search for the defect's structures."]}}